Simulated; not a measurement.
{"formula": "TiPd8", "space_group": "I4/mmm", "property": "electric field gradients and quadrupole couplings", "method": {"name": "r²SCAN", "program": "our DFT code", "known_error": "In our tests on 74 crystals, 83 quadrupole couplings of various elements lay typically 10% from the measured ones, and within 25% four times in five, though small ones can be far off."}, "notes": ["The gradients are for atoms at rest. Vzz is the tensor's principal value of largest size. A coupling is the size of eQVzz/h, for the isotope's tabulated quadrupole moment Q (Stone, IAEA, INDC(NDS)-0833, 2021). A site's number counts its element's sites in the structure's order."], "caution": "Some of these results are doubtful; see the notes after them.", "structure": {"cell": {"a": 8.285, "c": 3.889}, "sites": [["Ti", "2a", 0, 0, 0], ["Pd", "8h", 0.3366, 0.3366, 0], ["Pd", "8i", 0.3294, 0, 0]], "relaxed_in": "r²SCAN", "starting_structure": "a calculated one from the Alexandria database"}, "values": {"sites": {"Ti": {"Vzz_1e21_V_per_m2": -0.21, "asymmetry": 0.0, "Vzz_axis": "along c", "isotope": "49Ti", "quadrupole_coupling_size_MHz": 1.26, "highest_NQR_line_MHz": 0.271}, "Pd1": {"Vzz_1e21_V_per_m2": -4.12, "asymmetry": 0.11, "isotope": "105Pd", "quadrupole_coupling_size_MHz": 65.7, "highest_NQR_line_MHz": 19.7}, "Pd2": {"Vzz_1e21_V_per_m2": 4.42, "asymmetry": 0.08, "isotope": "105Pd", "quadrupole_coupling_size_MHz": 70.5, "highest_NQR_line_MHz": 21.1}}}, "ground_state": {"method": "r²SCAN", "program": "our DFT code", "energy_above_hull_meV_per_atom": 0, "magnetic_order": "none"}, "notes_on_the_results": {"notes": ["At Ti, a coarser mesh of k-points changes the gradient by 11%.", "The gradient at Pd1 and Pd2 is what is left of large parts that cancel. In our repeats of gradients over 0.3 × 10²¹ V/m² that passed our other checks, our DFT code's and VASP's sizes differed by over a quarter at 3 of 36 sites of Pd and 12 of 55 of Pt.", "At Pd1 and Pd2, a coarser mesh of k-points may change the gradient by up to a quarter, or by 0.04 × 10²¹ V/m² where it is small."]}, "run_times": {"this_property": ["Our DFT code, r²SCAN single point with electric field gradients (9 atoms, 3,000 k-points): 22 s on 16 vCPUs (AMD EPYC).", "Our DFT code, r²SCAN single point with electric field gradients (9 atoms, 1,440 k-points): 29 s on 4 vCPUs (AMD EPYC).", "Together these used 7.8 vCPU-minutes."]}}